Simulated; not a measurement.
{"formula": "Mn2B", "space_group": "I4/mcm", "property": "pair of antisites", "of": {"defect": "B and Mn on each other's sites", "ends_as": "another defect, in which an exchanged atom lies far from the site that it was given", "charge": 0}, "method": {"name": "r²SCAN supercell, relaxed in a fixed cell", "program": "dft", "known_error": "It wasn't checked against measurement; in seven tests a larger cell changed it by up to 0.34 eV, and may change it by more where the two atoms aren't neighbours or leave their sites."}, "notes": ["Those differ slightly, which adds to the error of any difference between the runs, and can by itself fail a check.", "Two nearby atoms of unlike elements, from among B and Mn, were exchanged in a ferrimagnetic supercell of 96 atoms that repeats every 10.2 Å, and all atoms were relaxed in the fixed cell.", "The remaining notes are on the crystal's structure and ground state.", "r²SCAN can give a metal moments that are too large, or that the real one lacks, and can choose the wrong order."], "caution": "Some of these results are doubtful; see the notes after them.", "structure": {"cell": {"a": 5.097, "c": 4.229}, "sites": [["Mn", "8h", 0.1625, 0.6625, 0], ["B", "4a", 0, 0, 0.25]], "relaxed_in": "r²SCAN", "starting_structure": "a measured one from the Crystallography Open Database"}, "values": {"energy_to_exchange_two_nearby_atoms_eV": 3.34}, "ground_state": {"method": "r²SCAN", "program": "dft", "energy_above_hull_meV_per_atom": 40, "magnetic_order": "ferrimagnetic"}, "notes_on_the_results": {"notes": ["The cheapest pair is B–Mn (2.19 Å), whose exchange takes 3.34 eV.", "The exchanged Mn ends 1.1 Å from the site that it was given, so the energy is that of what the swap turns into, and not of a plain pair of antisites. The distances that shorten by 0.4 Å or more, to under 3.6 Å, are 2 B–Mn from 2.71 to 2.10 Å, 2 Mn–Mn from 3.66 to 2.74 Å, 1 B–B from 2.19 to 1.71 Å, 3 Mn–Mn from 3.66 to 2.96 Å, 1 B–Mn from 3.64 to 2.89 Å, 1 B–Mn from 3.84 to 3.22 Å and 4 more, which may include new bonds. Besides, 1 B and 1 Mn move by 0.8 to 1.1 Å.", "The exchanged atoms' moments: Mn +1.9 μB, against +2.5 on its own site. Each is counted in a sphere whose size follows the atom's shortest bond, so part of a change can come from that. It changes the crystal's net moment by −3.82 μB.", "A learned potential (PET-OMat) gave DFT its first guesses, and found no other low minimum by pushing the atoms around this pair, leaving aside any in which it goes back. Also relaxed: another B–Mn (2.19 Å), 0.02 eV higher; B–Mn (2.17 Å), 0.26 eV higher; B–Mn (2.18 Å), 0.26 eV higher; B–Mn (3.69 Å), 1.31 eV higher; B–Mn (3.64 Å) from a pushed guess, 1.32 eV higher; B–Mn (3.64 Å) from its first guess, 1.54 eV higher. Part of that comparison is only on the relaxation's coarser k-points.", "The remaining notes are on the crystal's structure and ground state.", "In its magnetic order, a distortion strains the crystal by up to 1.0% and shifts atoms by up to 0.01 Å, which is averaged out in the structure that is given."]}, "run_times": {"this_property": ["The learned potential PET-OMat, relaxations of a supercell with an antisite pair, 2 runs (96 atoms): 51 s (4 defect positions) and 61 s (2 defect positions) on 16 vCPUs.", "r²SCAN relaxation in a fixed cell, 10 runs (96 atoms, 16 k-points, spin-polarised): from 5.5 min (5 steps) to 22 min (26 steps) on 16 vCPUs (AMD EPYC), summing to 1.9 h.", "r²SCAN single point, 11 runs (spin-polarised): from 42 s (6 atoms, 3,072 k-points) to 5.7 min (96 atoms, 16 k-points) on 16 vCPUs (AMD EPYC), summing to 43 min.", "r²SCAN single point (6 atoms, 256 k-points, spin-polarised): 11 s on 4 vCPUs (AMD EPYC).", "r²SCAN single point, 4 runs (96 atoms, 192 k-points, spin-polarised): 25 to 39 min each on 32 vCPUs (Intel Xeon), summing to 2.1 h.", "r²SCAN single point, with its SCF unconverged, 2 runs (96 atoms, 16 k-points, spin-polarised): 37 to 40 min each on 16 vCPUs (AMD EPYC).", "r²SCAN single point, 2 runs (96 atoms, 16 k-points, spin-polarised): 91 to 97 min each on 32 vCPUs (Intel Xeon).", "Together these used 230 vCPU-hours.", "Its runs, timed or not, include those on the perfect crystal."]}}